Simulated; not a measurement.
{"formula": "Fe4SnP12", "space_group": "Im-3", "property": "plasma frequency and Fermi velocity", "method": {"name": "r²SCAN", "program": "The DFT code and BoltzTraP2 26.3.1", "known_error": "In our tests on 28 metals, its plasma frequencies missed the measured ones by 13% in the median and were mostly too high, most of all in the magnets Fe and FeSn, at 1.7 and 2.6 times the measured."}, "notes": ["BoltzTraP2 interpolated the bands from 195 irreducible k-points. The sums over the Fermi surface are at 300 K, without spin–orbit coupling. The plasma frequency is Drude's, unscreened. All electrons are taken to have one mean free path λ, which isn't calculated. Correlations that make electrons heavier are left out.", "These are the figures of the magnetic order that is given, and can change much with that order.", "The remaining notes are on the crystal's structure and ground state.", "r²SCAN puts the magnetic metals Cr, Fe and Co too low in energy beside many of their compounds, so one that has been made can seem unstable, most of all where that element is among its competing phases. r²SCAN puts grey tin, the reference for Sn, about 0.1 eV per atom too far below white tin, the metal (against the real difference in Mehl et al., arXiv:2010.07168). So a metal's formation energy can be about 0.1 eV too high for each Sn atom, as our fit to measured intermetallics also finds, with a wide scatter. That changes its energy above the hull only where elemental Sn is a competing phase.", "r²SCAN can give a metal moments that are too large, or that the real one lacks, and can choose the wrong order."], "caution": "Some of these results are doubtful; see the notes after them.", "values": {"plasma_frequency_eV": 0.69, "rms_fermi_velocity_1e5_m_per_s": 1.37, "resistivity_times_mean_free_path_1e-16_ohm_m2": 160}, "structure": {"cell": {"a": 7.826}, "sites": [["Fe", "8c", 0.25, 0.25, 0.25], ["Sn", "2a", 0, 0, 0], ["P", "24g", 0, 0.147, 0.3538]], "relaxed_in": "r²SCAN", "starting_structure": "a calculated one from the Alexandria database"}, "ground_state": {"method": "r²SCAN", "program": "dft", "energy_above_hull_meV_per_atom": 124, "magnetic_order": "antiferromagnetic"}, "notes_on_the_results": {"notes": ["On their own k-mesh, these sums have 0.14 states per eV and atom at the Fermi level.", "In this method it has few carriers, whose number rests on a slight overlap of the bands, so these figures are only rough.", "The remaining notes are on the crystal's structure and ground state.", "The ground state's bands, in r²SCAN, touch or overlap only slightly, and that functional can close a real gap."]}, "run_times": {"this_property": ["r²SCAN single point with band energies, 7 runs (34 atoms, 256 k-points, spin-polarised): from 56 s (bands at 22 k-points) to 4.4 min (bands at 320 k-points) on 16 vCPUs (Intel Xeon), summing to 17 min.", "BoltzTraP2, band interpolation and Boltzmann transport, 4 runs (34 atoms): from 4 s (22 bands, 88 irreducible k-points) to 5 s (24 bands, 195 irreducible k-points) on 4 vCPUs (AMD EPYC), summing to 19 s.", "Together these used 4.7 vCPU-hours."]}}